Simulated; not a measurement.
{"formula": "MnRhAl2", "space_group": "P4/mmm", "property": "optical response and colour of a metal", "method": {"name": "r²SCAN", "program": "dft", "known_error": "In our tests on 21 metals, its reflectance near 633 nm missed the measured one by 4 percentage points in the median, but by 19 to 28 in copper, TiN and AuAl₂, and in an earlier test by 38 in VN."}, "notes": ["The spectrum is that of independent particles, without local fields or spin–orbit coupling. The free electrons' damping isn't calculated, but taken as 0.1 eV. The transitions between bands are smeared by 0.1 eV, and their lifetimes, which would smooth peaks and dips, are left out.", "A reflectance is a flat surface's at normal incidence, and the colour is that of its mirror reflection in daylight. They and ε are means over polarisations. The film is free-standing and has that mean ε, and the sunlight is AM1.5G. The sphere is far smaller than the wavelength, and a value for a range is a mean over photon energy.", "These are the figures of the magnetic order that is given, and can change much with that order. The plasma energy and colour can be far off if the moments are false.", "The lowest plasmon is taken as the first energy at which ε₁ rises through zero with an ε₂ under 2, or under 5 if that zero is sharp. The strongest peak of energy loss can lie far higher. Over 8 eV ε₁ often grazes zero, so the plasmon can be many eV wide, and another zero could have counted. Its energy hasn't been tested against measurement.", "The remaining notes are on the crystal's structure and ground state.", "r²SCAN can give a metal moments that are too large, or that the real one lacks, and can choose the wrong order."], "structure": {"cell": {"a": 4.045, "c": 3.309}, "sites": [["Mn", "1a", 0, 0, 0], ["Rh", "1c", 0.5, 0.5, 0], ["Al", "2e", 0, 0.5, 0.5]], "relaxed_in": "r²SCAN", "starting_structure": "a calculated one from the Alexandria database"}, "values": {"unscreened_plasma_energy_of_free_electrons_eV": 3.92, "polarisation_of_plasmon_and_onset": "along c", "lowest_plasmon_eV": 19.2, "interband_onset_eV": null, "reflectance_percent": {"450 nm": 49, "550 nm": 53, "633 nm": 57, "650 nm": 57}, "permittivity_at_633_nm": {"ε1": -2.5, "ε2": 20}, "interband_ε2": {"0.5 eV": 57, "0.75 eV": 50, "1 eV": 48, "1.25 eV": 31, "1.5 eV": 22, "2 eV": 19, "3 eV": 13, "5 eV": 7.9}, "plasmonic_quality_−ε1/ε2_at_633_nm": 0.13, "colour_CIELAB": {"L*": 78, "a*": 2, "b*": 4, "C*": 4}, "sunlight_absorbed_by_an_opaque_piece_percent": 41, "daylight_through_a_10_nm_film_percent": 27, "width_of_hyperbolic_range_eV": null, "absorption_of_a_small_sphere_in_water_um2_per_um3": {"400 to 700 nm": 17, "700 to 1350 nm": 4.9}, "mean_interband_ε2_from_800_to_2500_nm": 41}, "ground_state": {"method": "r²SCAN", "program": "dft", "energy_above_hull_meV_per_atom": 68, "magnetic_order": "antiferromagnetic"}, "notes_on_the_results": {"notes": ["The free electrons' plasma energy is 3.92 eV (3.1 across c and 5.2 along c). The plasmon is given for light polarised along c, where the crystal conducts best. That polarisation's ε₁ first rises through zero at 4.97 eV, but with an ε₂ of 6.8 that is too damped to count as a plasmon. The lowest zero that is sharp, or has little loss, is the plasmon at 19.20 eV.", "For light polarised along c, the ε₂ of the transitions between bands is already over 1 at 0.3 eV, the lowest energy that is looked at, so no onset is given. A clear window, in which it stays under 1 just above the plasmon, is looked for only where the plasmon lies under 5 eV.", "At 633 nm, by axis, ε is 1.3 + 21i across c and −10 + 18i along c. Depending on the polarisation, the reflectance runs from 51 to 65%, a contrast of 14 points.", "The absorption of a small sphere of it in water has no strong, clear peak between 0.5 and 5 eV, but rises to 51 μm² per μm³ by 5 eV. The sphere's plasmon needs ε₁ near −3.5 and a small ε₂.", "From 1.18 eV to 2.98 eV, ε₁ is negative for one polarisation and positive for another, and that is the widest of several such stretches. But to count as hyperbolic it has to be larger in size than ε₂ in both, and no such range is 0.05 eV wide. Within that stretch it comes nearest at 1.72 eV, where ε is 4.1 + 20i across c and −15 + 19i along c.", "The order of its spins splits polarisations that the structure makes alike, so its contrast between polarisations and any hyperbolic range may owe something to that order, and aren't given as values."]}, "run_times": {"this_property": ["r²SCAN single point with independent-particle optics (8 atoms, 792 k-points, 396-point k-mesh for the optics, 96 bands, k·p interpolation between the k-points, spin-polarised): 27 s on 16 vCPUs (AMD EPYC)."]}}